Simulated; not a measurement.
{"property": "adsorption energy", "adsorbate": "CH4", "adsorbate_name": "methane", "adsorbate_formula": "CH4", "surface": "bare bixbyite Y₂O₃(111)", "series": ["Adsorption of the hydrides of C, N, O and F on bare bixbyite Y₂O₃(111), changing the element", "Adsorption of the fluoromethanes on bare bixbyite Y₂O₃(111), changing the number of F", "Adsorption of compounds of C on bare bixbyite Y₂O₃(111), changing the ligands", "Adsorption of the compounds MH4 on bare bixbyite Y₂O₃(111), changing the central atom M", "Adsorption of CH4 on bare oxides, changing the oxide", "Adsorption of CH4 on bixbyite Y₂O₃(111), changing how the surface is ended"], "definition": "The energy of the slab with one adsorbate, less those of the relaxed clean slab and the free adsorbate, so that a negative one means binding. It has no zero-point, thermal or spin–orbit term.", "method": "Plane-wave PAW DFT, with a dipole correction and Gaussian smearing of 0.01 eV, extrapolated to none. r²SCAN+rVV10 relaxed the slabs at a cutoff of 570 eV with the Γ point. rev-vdW-DF2, RPBE-D3, HSE06-D3 and ωB97M-V are self-consistent single points on those structures, at 510 eV (570 for ωB97M-V). D3 is the dftd3 library's, with zero damping for RPBE and Becke–Johnson damping for HSE06. The free adsorbate is in a box, at Γ. The DFT code's cutoffs are the middle of a smooth edge, and its single points have its search for lower electronic states. The slab's runs have no spin, and that with the adsorbate was tested for a magnetic state.", "slab": "The slab was cut from the bulk crystal, with 3 trilayers, of which the lowest is held. Its back is bare and relaxed. Its cell has 72 O and 48 Y, and one adsorbate on one side, which is 0.52 per nm².", "search": "The learned potential PET-MAD with D3 proposed poses from 80 starts and 48 further moves. DFT took a few steps in 10 trials, and went on to relax 4. The search was for the whole molecule, and didn't look for its reactions, whose products may lie much lower. Starts were put in contact, so a barrier may lie between the gas and a structure here.", "known_errors": "Against 25 measured energies of small molecules on bare MgO, TiO₂ and ZnO, r²SCAN+rVV10 passed our check. It missed them by 0.12 eV on average (20% of their mean), always binding too strongly, and changes between like cases by 0.08 eV (23%). The other methods' errors in the energies were 9% in rev-vdW-DF2, 17% in RPBE-D3, 24% in HSE06-D3 and 19% in ωB97M-V. In 76 adsorptions of molecules on silicon and, less often, its oxide and nitride, mostly weak ones, the mean differences from our values corrected to CCSD(T) were 8% (0.05 eV) for r²SCAN+rVV10, 10% for rev-vdW-DF2, 12% for ωB97M-V, 15% for RPBE-D3 and 17% for HSE06-D3. In 70 random cases, two searches that were at least as thorough as this one differed by over 0.05 eV in five (by up to 1.2 eV, or about 50%), and in a sixth only one of them found a minimum with the molecule whole. So a lower structure is missed in a few per cent or more. In 25 cases, 1.3 to 2 times the area moved the energy by 0.02 eV on average (1%), and 0.19 at most. In 27 cases on nine crystalline faces, a slab half as thick again moved it by 0.01 eV on average (1%) and 0.08 at most, but on rutile TiO₂(110) the thickness moved it by up to 0.3 eV (12%).", "adsorption_energy_eV": {"r²SCAN+rVV10": -0.34, "rev-vdW-DF2": -0.27, "RPBE-D3": -0.34, "HSE06-D3": -0.37, "ωB97M-V": -0.35}, "agreement": "The 5 functionals agree on the sign. They span 0.10 eV, or 29% of r²SCAN+rVV10's value.", "in_r²SCAN+rVV10": {"geometry": {"about": "A bond here is a distance within 0.4 Å of the sum of two covalent radii, or 0.3 Å with H, and a partial one within about 0.7 Å.", "binding": "Its C is near enough to the surface's Y for a long or partial bond.", "bonds_to_the_surface": {"adsorbate C (which had bonds to 4 H) to surface Y (which had bonds to 5 O)": {"ang": [3.21], "bond_index_ICOBI": [0.05]}}, "height_of_its_lowest_C_over_the_outermost_O_ang": 1.53, "its_most_changed_bonds_free_and_adsorbed_ang": {"C–H": [[1.088, 1.094], [1.088, 1.094], [1.087, 1.093], [1.087, 1.087]]}, "largest_move_in_the_slab_but_for_H_ang": {"O": 0.02}, "shortest_distance_to_its_periodic_images_ang": 13.17}, "parts_of_the_energy_eV": {"straining_the_slab": 0.01, "straining_the_adsorbate": 0.01, "joining_the_two_in_those_shapes": -0.36}, "rVV10's_term_within_the_whole_eV": -0.13, "bader_charges_e": {"net_on_the_adsorbate's_atoms": -0.02, "at_its_closest_bonds_before_and_after": {"adsorbate C (which had bonds to 4 H)": [0.02, -0.05], "surface Y (which had bonds to 5 O)": [2.18, 2.19]}}, "dipole_of_the_free_adsorbate_debye": 0.0, "shift_of_the_vacuum_level_on_adsorption_eV": -0.1, "vibrations": {"about": "Harmonic and unscaled. The slab is fixed. Modes against the surface are rough, and those under 100 cm⁻¹ aren't listed.", "free_per_cm": [3151, 3149, 3149, 3031, 1561, 1561, 1326, 1325, 1325], "adsorbed_per_cm": [3145, 3084, 3079, 2968, 1569, 1560, 1348, 1335, 1296, 269, 197, 136, 114], "change_of_zero_point_energy_on_adsorption_eV": 0.04}, "other_relaxed_structures": [{"binding": "Its H is near enough to the surface's Y for a long or partial bond.", "closest_bonds": ["adsorbate H (which had bonds to 1 C) to surface Y (which had bonds to 5 O), 2.81 Å"], "energy_from_the_same_zero_eV": -0.32}], "structure": {"about": "In Å, from the slab's nearest atom, with z along the outward normal.", "cell_ang": [[14.966, 0.0, 0.0], [-7.483, 12.961, 0.0], [0.0, 0.0, 25.0]], "adsorbate": ["C -3.36 0.04 1.53", "H -3.49 -0.09 2.60", "H -2.39 -0.38 1.25", "H -3.39 1.11 1.31", "H -4.17 -0.47 1.00"], "nearest_atoms_of_the_slab": ["O 0.00 0.00 0.00", "O -5.35 -1.20 -1.38", "Y -1.59 1.21 -0.89", "Y -5.75 1.10 -1.04", "Y -3.48 -2.40 -1.26", "O -3.68 1.78 -1.66", "O -2.04 -0.80 -1.81", "O -1.78 3.36 -0.31", "O -1.66 -3.32 -0.45", "Y -0.06 -1.93 -1.05", "Y -3.78 4.03 -0.82", "O -5.85 3.25 -0.45", "O -7.64 0.19 -0.46"]}}, "orbital_levels_from_the_vacuum_eV": {"about": "A thin slab's edges differ from a thick crystal's, and may be those of either face. An empty level within 1.2 eV of the vacuum is left out.", "r²SCAN+rVV10": {"clean_slab_over_the_whole_zone": {"highest_filled": -5.7, "lowest_empty": -2.19}, "free_adsorbate": {"highest_filled": -9.78}, "with_the_adsorbate_on_the_mesh": {"highest_filled": -5.6, "lowest_empty": -2.07, "shares_of_those_on_the_adsorbate": [0.0, 0.03]}}, "HSE06": {"clean_slab_over_the_whole_zone": {"highest_filled": -6.37, "lowest_empty": -1.99}, "free_adsorbate": {"highest_filled": -10.58}, "with_the_adsorbate_on_the_mesh": {"highest_filled": -6.27, "lowest_empty": -1.87, "shares_of_those_on_the_adsorbate": [0.0, 0.04]}}}, "runs_below": "They are those on the slab with its adsorbate, and any that ran out of memory. The references' had like inputs, and are left out with their warnings. The first steps were stopped after six on purpose, which the DFT code can call a failure.", "run_times": ["search for poses with the learned potential PET-MAD-S 1.6.0 and D3 (125 atoms): 1,844 s on 16 vCPUs (AMD EPYC).", "r²SCAN+rVV10 first steps from several poses in the DFT code, 3 runs (125 atoms): 341 to 896 s each on 8 vCPUs (AMD EPYC).", "r²SCAN+rVV10 relaxation, 4 runs (125 atoms): 59 to 405 s each on 8 vCPUs (AMD EPYC, Intel Xeon).", "r²SCAN+rVV10 forces at displaced structures, for vibrations, in the DFT code (125 atoms): 1,741 s on 8 vCPUs (AMD EPYC).", "run in the DFT code that needed more memory, 2 runs: 234 to 242 s each on 8 vCPUs (AMD EPYC).", "r²SCAN+rVV10 single point, 2 runs (125 atoms): 176 to 272 s each on 16 vCPUs (AMD EPYC).", "rev-vdW-DF2 and RPBE single points (125 atoms): 85 s on 8 vCPUs (AMD EPYC).", "HSE06 single point (125 atoms): 22 s on one H200.", "ωB97M-V single point (125 atoms): 41 s on one H200."]}